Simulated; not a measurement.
{"formula": "Y3GaO6", "space_group": "Cmc2_1", "property": "shifts of the vibrations at Γ with pressure", "method": {"name": "harmonic modes at Γ, from force constants by perturbation theory in r²SCAN, in cells with 2% less and more volume, with the shape and atoms relaxed", "program": "The DFT code, with our own scripts for the modes and their slopes", "known_error": "In our tests on 14 insulators without moments, half of 62 measured slopes, all under 10 cm⁻¹ per GPa, were met within 0.4, and nine in ten within 1.1."}, "notes": ["A Grüneisen parameter is −d ln ν/d ln V, and a slope is that times the frequency over the bulk modulus, both at zero pressure and 0 K.", "In our tests, two codes' Grüneisen parameters differed by up to 0.15 for lines above 170 cm⁻¹, and mostly by up to 0.4 for those from 90 to 150, and none under 90 was compared. For a line near 90 cm⁻¹ that pressure softens fast, they were −5.9 and −4.4.", "Polar modes are taken at their transverse frequencies.", "The remaining notes are on the crystal's structure and ground state.", "The gap in r²SCAN is typically 20 to 30% too narrow, by our tests."], "values": {"highest_mode_slope_cm-1_per_GPa": 3.5, "highest_mode_gruneisen_parameter": 0.77, "least_gruneisen_parameter_of_modes_from_50_cm-1": 0.2, "modes": [{"frequency_cm-1": 93, "symmetry": "A2", "allowed_in": "Raman", "gruneisen_parameter": 0.6, "slope_cm-1_per_GPa": 0.4, "kinetic_energy_and_motion": "Y 63%, Ga 26%"}, {"frequency_cm-1": 130, "symmetry": "B1", "allowed_in": "Raman and infrared", "gruneisen_parameter": 1.6, "slope_cm-1_per_GPa": 1.4, "kinetic_energy_and_motion": "Y 88%"}, {"frequency_cm-1": 140, "symmetry": "B1", "allowed_in": "Raman and infrared", "gruneisen_parameter": 1.4, "slope_cm-1_per_GPa": 1.3, "kinetic_energy_and_motion": "Y 84%"}, {"frequency_cm-1": 141, "symmetry": "A1", "allowed_in": "Raman and infrared", "gruneisen_parameter": 0.2, "slope_cm-1_per_GPa": 0.2, "kinetic_energy_and_motion": "Ga 58%, Y 28%; shifts GaO₄ groups"}, {"frequency_cm-1": 147, "symmetry": "B2", "allowed_in": "Raman and infrared", "gruneisen_parameter": 1.7, "slope_cm-1_per_GPa": 1.7, "kinetic_energy_and_motion": "Y 80%"}, {"frequency_cm-1": 147, "symmetry": "A1", "allowed_in": "Raman and infrared", "gruneisen_parameter": 1.8, "slope_cm-1_per_GPa": 1.8, "kinetic_energy_and_motion": "Y 73%, O 20%"}, {"frequency_cm-1": 154, "symmetry": "A2", "allowed_in": "Raman", "gruneisen_parameter": 1.0, "slope_cm-1_per_GPa": 1.1, "kinetic_energy_and_motion": "Y 87%"}, {"frequency_cm-1": 165, "symmetry": "A2", "allowed_in": "Raman", "gruneisen_parameter": 1.9, "slope_cm-1_per_GPa": 2.1, "kinetic_energy_and_motion": "Y 52%, Ga 33%, O 16%"}, {"frequency_cm-1": 170, "symmetry": "A2", "allowed_in": "Raman", "gruneisen_parameter": 2.26, "slope_cm-1_per_GPa": 2.6, "kinetic_energy_and_motion": "Y 77%, O 22%"}, {"frequency_cm-1": 171, "symmetry": "A1", "allowed_in": "Raman and infrared", "gruneisen_parameter": 1.32, "slope_cm-1_per_GPa": 1.5, "kinetic_energy_and_motion": "Y 96%"}, {"frequency_cm-1": 172, "symmetry": "B2", "allowed_in": "Raman and infrared", "gruneisen_parameter": 1.37, "slope_cm-1_per_GPa": 1.6, "kinetic_energy_and_motion": "Y 64%, Ga 28%"}, {"frequency_cm-1": 181, "symmetry": "B1", "allowed_in": "Raman and infrared", "gruneisen_parameter": 1.81, "slope_cm-1_per_GPa": 2.2, "kinetic_energy_and_motion": "Y 44%, Ga 38%, O 18%"}, {"frequency_cm-1": 182, "symmetry": "B2", "allowed_in": "Raman and infrared", "gruneisen_parameter": 1.22, "slope_cm-1_per_GPa": 1.5, "kinetic_energy_and_motion": "Y 49%, Ga 37%"}, {"frequency_cm-1": 183, "symmetry": "A1", "allowed_in": "Raman and infrared", "gruneisen_parameter": 2.86, "slope_cm-1_per_GPa": 3.5, "kinetic_energy_and_motion": "O 50%, Y 35%; stretches Y–O"}, {"frequency_cm-1": 203, "symmetry": "B2", "allowed_in": "Raman and infrared", "gruneisen_parameter": 1.56, "slope_cm-1_per_GPa": 2.1, "kinetic_energy_and_motion": "Y 47%, Ga 41%"}, {"frequency_cm-1": 207, "symmetry": "A2", "allowed_in": "Raman", "gruneisen_parameter": 1.81, "slope_cm-1_per_GPa": 2.5, "kinetic_energy_and_motion": "Y 80%"}, {"frequency_cm-1": 232, "symmetry": "A1", "allowed_in": "Raman and infrared", "gruneisen_parameter": 1.32, "slope_cm-1_per_GPa": 2.1, "kinetic_energy_and_motion": "Y 64%, O 23%"}, {"frequency_cm-1": 240, "symmetry": "B2", "allowed_in": "Raman and infrared", "gruneisen_parameter": 1.48, "slope_cm-1_per_GPa": 2.4, "kinetic_energy_and_motion": "Y 91%"}, {"frequency_cm-1": 247, "symmetry": "B1", "allowed_in": "Raman and infrared", "gruneisen_parameter": 2.55, "slope_cm-1_per_GPa": 4.2, "kinetic_energy_and_motion": "O 96%; turns GaO₄ groups"}, {"frequency_cm-1": 247, "symmetry": "A2", "allowed_in": "Raman", "gruneisen_parameter": 2.25, "slope_cm-1_per_GPa": 3.7, "kinetic_energy_and_motion": "O 83%; turns GaO₄ groups"}, {"frequency_cm-1": 248, "symmetry": "A1", "allowed_in": "Raman and infrared", "gruneisen_parameter": 1.76, "slope_cm-1_per_GPa": 2.9, "kinetic_energy_and_motion": "O 54%, Ga 29%, Y 17%"}, {"frequency_cm-1": 277, "symmetry": "B1", "allowed_in": "Raman and infrared", "gruneisen_parameter": 1.1, "slope_cm-1_per_GPa": 2.0, "kinetic_energy_and_motion": "Y 78%"}, {"frequency_cm-1": 292, "symmetry": "B2", "allowed_in": "Raman and infrared", "gruneisen_parameter": 1.44, "slope_cm-1_per_GPa": 2.8, "kinetic_energy_and_motion": "Y 74%, O 16%"}, {"frequency_cm-1": 293, "symmetry": "A1", "allowed_in": "Raman and infrared", "gruneisen_parameter": 1.43, "slope_cm-1_per_GPa": 2.8, "kinetic_energy_and_motion": "Y 77%, O 18%"}, {"frequency_cm-1": 303, "symmetry": "A2", "allowed_in": "Raman", "gruneisen_parameter": 1.51, "slope_cm-1_per_GPa": 3.1, "kinetic_energy_and_motion": "O 85%; turns GaO₄ groups"}, {"frequency_cm-1": 308, "symmetry": "A1", "allowed_in": "Raman and infrared", "gruneisen_parameter": 1.58, "slope_cm-1_per_GPa": 3.2, "kinetic_energy_and_motion": "O 74%, Y 21%; stretches Y–O"}, {"frequency_cm-1": 317, "symmetry": "B1", "allowed_in": "Raman and infrared", "gruneisen_parameter": 1.59, "slope_cm-1_per_GPa": 3.4, "kinetic_energy_and_motion": "O 75%, Y 20%; stretches Y–O"}, {"frequency_cm-1": 325, "symmetry": "B2", "allowed_in": "Raman and infrared", "gruneisen_parameter": 1.45, "slope_cm-1_per_GPa": 3.1, "kinetic_energy_and_motion": "O 79%; stretches Y–O"}, {"frequency_cm-1": 340, "symmetry": "B1", "allowed_in": "Raman and infrared", "gruneisen_parameter": 1.66, "slope_cm-1_per_GPa": 3.8, "kinetic_energy_and_motion": "O 90%; stretches Y–O"}, {"frequency_cm-1": 351, "symmetry": "B2", "allowed_in": "Raman and infrared", "gruneisen_parameter": 1.56, "slope_cm-1_per_GPa": 3.7, "kinetic_energy_and_motion": "O 90%; bends GaO₄ groups"}, {"frequency_cm-1": 352, "symmetry": "B1", "allowed_in": "Raman and infrared", "gruneisen_parameter": 1.57, "slope_cm-1_per_GPa": 3.7, "kinetic_energy_and_motion": "O 96%; stretches Y–O"}, {"frequency_cm-1": 359, "symmetry": "A2", "allowed_in": "Raman", "gruneisen_parameter": 1.69, "slope_cm-1_per_GPa": 4.1, "kinetic_energy_and_motion": "O 92%; bends GaO₄ groups"}, {"frequency_cm-1": 359, "symmetry": "A1", "allowed_in": "Raman and infrared", "gruneisen_parameter": 1.66, "slope_cm-1_per_GPa": 4.0, "kinetic_energy_and_motion": "O 89%; stretches Y–O"}, {"frequency_cm-1": 360, "symmetry": "B2", "allowed_in": "Raman and infrared", "gruneisen_parameter": 1.85, "slope_cm-1_per_GPa": 4.5, "kinetic_energy_and_motion": "O 97%; turns GaO₄ groups"}, {"frequency_cm-1": 365, "symmetry": "A1", "allowed_in": "Raman and infrared", "gruneisen_parameter": 1.45, "slope_cm-1_per_GPa": 3.5, "kinetic_energy_and_motion": "O 86%; bends GaO₄ groups"}, {"frequency_cm-1": 370, "symmetry": "B1", "allowed_in": "Raman and infrared", "gruneisen_parameter": 1.28, "slope_cm-1_per_GPa": 3.2, "kinetic_energy_and_motion": "O 97%; turns GaO₄ groups"}, {"frequency_cm-1": 371, "symmetry": "A2", "allowed_in": "Raman", "gruneisen_parameter": 1.92, "slope_cm-1_per_GPa": 4.8, "kinetic_energy_and_motion": "O 99%; stretches Y–O"}, {"frequency_cm-1": 388, "symmetry": "A2", "allowed_in": "Raman", "gruneisen_parameter": 1.53, "slope_cm-1_per_GPa": 4.0, "kinetic_energy_and_motion": "O 92%; stretches Y–O"}, {"frequency_cm-1": 399, "symmetry": "A1", "allowed_in": "Raman and infrared", "gruneisen_parameter": 1.43, "slope_cm-1_per_GPa": 3.8, "kinetic_energy_and_motion": "O 82%, Ga 17%; bends GaO₄ groups"}, {"frequency_cm-1": 417, "symmetry": "A1", "allowed_in": "Raman and infrared", "gruneisen_parameter": 1.47, "slope_cm-1_per_GPa": 4.1, "kinetic_energy_and_motion": "O 96%; stretches Y–O"}, {"frequency_cm-1": 424, "symmetry": "B1", "allowed_in": "Raman and infrared", "gruneisen_parameter": 1.66, "slope_cm-1_per_GPa": 4.7, "kinetic_energy_and_motion": "O 95%; stretches Y–O"}, {"frequency_cm-1": 431, "symmetry": "A2", "allowed_in": "Raman", "gruneisen_parameter": 0.87, "slope_cm-1_per_GPa": 2.5, "kinetic_energy_and_motion": "O 96%; stretches Y–O"}, {"frequency_cm-1": 433, "symmetry": "B2", "allowed_in": "Raman and infrared", "gruneisen_parameter": 1.32, "slope_cm-1_per_GPa": 3.8, "kinetic_energy_and_motion": "O 90%; stretches Y–O"}, {"frequency_cm-1": 449, "symmetry": "B2", "allowed_in": "Raman and infrared", "gruneisen_parameter": 1.41, "slope_cm-1_per_GPa": 4.2, "kinetic_energy_and_motion": "O 88%; stretches Y–O"}, {"frequency_cm-1": 492, "symmetry": "B1", "allowed_in": "Raman and infrared", "gruneisen_parameter": 1.26, "slope_cm-1_per_GPa": 4.2, "kinetic_energy_and_motion": "O 89%; stretches Y–O"}, {"frequency_cm-1": 523, "symmetry": "B2", "allowed_in": "Raman and infrared", "gruneisen_parameter": 1.0, "slope_cm-1_per_GPa": 3.5, "kinetic_energy_and_motion": "O 96%; stretches Y–O"}, {"frequency_cm-1": 557, "symmetry": "A1", "allowed_in": "Raman and infrared", "gruneisen_parameter": 0.91, "slope_cm-1_per_GPa": 3.4, "kinetic_energy_and_motion": "O 92%"}, {"frequency_cm-1": 565, "symmetry": "A2", "allowed_in": "Raman", "gruneisen_parameter": 1.03, "slope_cm-1_per_GPa": 3.9, "kinetic_energy_and_motion": "O 94%; stretches Y–O"}, {"frequency_cm-1": 569, "symmetry": "B2", "allowed_in": "Raman and infrared", "gruneisen_parameter": 0.73, "slope_cm-1_per_GPa": 2.8, "kinetic_energy_and_motion": "O 90%; stretches Ga–O antisymmetrically"}, {"frequency_cm-1": 584, "symmetry": "A1", "allowed_in": "Raman and infrared", "gruneisen_parameter": 0.87, "slope_cm-1_per_GPa": 3.4, "kinetic_energy_and_motion": "O 88%"}, {"frequency_cm-1": 589, "symmetry": "B2", "allowed_in": "Raman and infrared", "gruneisen_parameter": 1.27, "slope_cm-1_per_GPa": 5.0, "kinetic_energy_and_motion": "O 92%; stretches Y–O"}, {"frequency_cm-1": 593, "symmetry": "B1", "allowed_in": "Raman and infrared", "gruneisen_parameter": 0.95, "slope_cm-1_per_GPa": 3.8, "kinetic_energy_and_motion": "O 94%; stretches Ga–O antisymmetrically"}, {"frequency_cm-1": 613, "symmetry": "A2", "allowed_in": "Raman", "gruneisen_parameter": 0.91, "slope_cm-1_per_GPa": 3.7, "kinetic_energy_and_motion": "O 92%"}, {"frequency_cm-1": 620, "symmetry": "A1", "allowed_in": "Raman and infrared", "gruneisen_parameter": 1.4, "slope_cm-1_per_GPa": 5.8, "kinetic_energy_and_motion": "O 89%; stretches Ga–O antisymmetrically"}, {"frequency_cm-1": 640, "symmetry": "B2", "allowed_in": "Raman and infrared", "gruneisen_parameter": 1.14, "slope_cm-1_per_GPa": 4.9, "kinetic_energy_and_motion": "O 98%; stretches Ga–O"}, {"frequency_cm-1": 648, "symmetry": "A1", "allowed_in": "Raman and infrared", "gruneisen_parameter": 0.72, "slope_cm-1_per_GPa": 3.1, "kinetic_energy_and_motion": "O 97%; stretches Ga–O"}, {"frequency_cm-1": 676, "symmetry": "B2", "allowed_in": "Raman and infrared", "gruneisen_parameter": 0.77, "slope_cm-1_per_GPa": 3.5, "kinetic_energy_and_motion": "O 94%; stretches Ga–O"}], "bulk_modulus_GPa": 149, "percent_change_of_axes_for_1_percent_of_volume": {"a": 0.35, "b": 0.39, "c": 0.26}}, "structure": {"cell": {"a": 8.845, "b": 11.095, "c": 5.403}, "sites": [["Y", "4a", 0, 0.1023, 0], ["Y", "8b", 0.1933, 0.3946, 0.0466], ["Ga", "4a", 0, 0.3068, 0.5785], ["O", "4a", 0, 0.2849, 0.2419], ["O", "4a", 0, 0.4601, 0.7219], ["O", "8b", 0.1575, 0.2361, 0.7564], ["O", "8b", 0.1604, 0.0166, 0.2742]], "relaxed_in": "r²SCAN", "starting_structure": "a calculated one from the Materials Project"}, "ground_state": {"method": "r²SCAN", "program": "dft", "energy_above_hull_meV_per_atom": 1, "magnetic_order": "none"}, "notes_on_the_results": {"notes": ["A separate calculation of its harmonic spectrum, by frozen waves, found no imaginary mode at its own wavevectors."]}, "run_times": {"this_property": ["r²SCAN relaxation in a fixed cell, 6 runs (20 atoms, 180 k-points): from 16 s (1 step) to 37 s (5 steps) on 16 vCPUs (AMD EPYC), summing to 2.5 min.", "r²SCAN DFPT Γ-point phonons with their ground state, 3 runs (20 atoms, 48 k-points): 46 to 70 s each on 16 vCPUs (AMD EPYC), summing to 2.8 min.", "Together these used 83 vCPU-minutes."]}}